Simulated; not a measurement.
{"formula": "ScCoC2", "space_group": "P4/nmm", "property": "electron–phonon coupling and superconductivity", "method": {"name": "Harmonic phonons and their coupling to the electrons by linear response in r²SCAN, without spin–orbit coupling, and then the isotropic Eliashberg equations, with an assumed μ* of 0.13, the conventional value (arXiv:cond-mat/9604124), which we take at the phonons' root mean square energy", "program": "dft", "known_error": "In our tests on 39 superconductors it gave 0.3 to 5.5 times the measured transition temperature, and typically 1.3 times, on 20 its λ was typically 1.5 times the value inferred from experiment, and a few metals that hardly superconduct, or don't, got transitions of up to 12 K."}, "notes": ["The mesh of phonons stands for a supercell 12 Å wide. The electrons' smearing of 0.4 eV, with which the phonons were calculated, can hide a weak charge-density wave. For the sums over the Fermi surface, the phonons and their coupling were interpolated onto a much denser mesh.", "With an eighth of the points on the mesh for the Fermi surface, λ comes out within 1%. The full mesh's density of states is within 3% of the converged one. The phonons' own mesh wasn't refined. At q = (0, 0, 0.5), q = (0.5, 0, 0.5) and q = (0.5, 0.5, 0.5) in the reciprocal axes of the cell that is given, where a distortion would double the primitive cell, the phonons are merely interpolated, so an instability there could be missed.", "A transition temperature of zero means that none was found down to 0.1 K.", "The remaining notes are on the crystal's structure and ground state.", "A real form can lie above another if it is made at high pressure or temperature. DFT can also misrank two forms, as r²SCAN puts rutile above anatase, and hcp Co above bcc.", "r²SCAN puts the magnetic metals Cr, Fe and Co too low in energy beside many of their compounds, so one that has been made can seem unstable, most of all where that element is among its competing phases."], "structure": {"origin_choice": 2, "cell": {"a": 3.339, "c": 7.173}, "sites": [["Sc", "2c", 0.25, 0.25, 0.3459], ["Co", "2a", 0.75, 0.25, 0], ["C", "2c", 0.25, 0.25, 0.6533], ["C", "2c", 0.25, 0.25, 0.8502]], "relaxed_in": "r²SCAN", "starting_structure": "a calculated one from the Materials Project"}, "values": {"electron_phonon_coupling_lambda": 0.1, "lambda_by_the_element_that_moves": {"Sc": 0.02, "Co": 0.03, "C": 0.05}, "three_lowest_branches_share_of_lambda_percent": 17, "most_strongly_coupled_share_of_the_zone_that_gives_half_of_lambda_percent": 26, "superconducting_temperature_K": 0.0, "superconducting_temperature_at_other_mu_star_K": {"0.10": 0, "0.16": 0}, "superconducting_temperature_anisotropic_K": 0.0, "sommerfeld_coefficient_with_phonon_enhancement_mJ_per_K2_per_mol_of_formula_units": 1.2, "states_of_both_spins_at_fermi_level_per_eV_per_atom": 0.11, "plasma_energy_eV": 2.8, "root_mean_square_fermi_speed_1e6_m_per_s": 0.52, "coupling_weighted_logarithmic_mean_phonon_energy_meV": 40, "coupling_weighted_root_mean_square_phonon_energy_meV": 55, "lambda_times_mean_square_phonon_energy_meV2": 310, "phonon_energy_below_which_half_of_lambda_lies_meV": 42, "highest_phonon_energy_meV": 150}, "ground_state": {"method": "r²SCAN", "program": "dft", "energy_above_hull_meV_per_atom": 9, "magnetic_order": "none"}, "notes_on_the_results": {"notes": ["The remaining notes are on the crystal's structure and ground state.", "Another structure of this formula, one built by analogy with a form of LuCoC₂, in space group Amm2, lies 7 meV per atom below the crystal."]}, "run_times": {"this_property": ["r²SCAN single point, 2 runs (8 atoms): 6 s (100 k-points) and 12 s (1,152 k-points) on 4 vCPUs (Intel Xeon).", "r²SCAN relaxation (8 atoms, 486 k-points, 3 steps): 11 s on 4 vCPUs (Intel Xeon).", "r²SCAN DFPT electron–phonon coupling with its ground state, Boltzmann resistivity and Eliashberg equations (8 atoms, 432 k-points, 16-point q-mesh, 8,192-point fine k- and q-mesh): 20 min on 60 vCPUs (Intel Xeon).", "Together these used 20 vCPU-hours."]}}